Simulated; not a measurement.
{"formula": "MgNiPdIn", "space_group": "F-43m", "property": "orbital make-up of the electronic states", "method": {"name": "r²SCAN, with Löwdin's projections of the states", "program": "our DFT code", "known_error": "In our tests on 61 crystals, our DFT code and VASP agreed within 0.05 eV on a centre and 1 point on a share nine times in ten, but another choice of orbitals often changes a share by 10 to 60% of itself, and typically moves a centre by 0.1 eV, or by 0.3 for an early metal's d and 0.7 for a metal's p."}, "notes": ["Our DFT code projects the states on free atoms' orbitals, made orthogonal by Löwdin's method, and our own script averages over energy, so counts and shares are approximate.", "A shell's centre is the mean energy of the middle 80% of its filled states, over all its element's atoms, and its marks are the means around their 10% and 90% points. Its count includes its share of the bonds, so a formally empty shell has one too.", "Energies are from the Fermi level, and states are counted down to −12 eV, or −17 for In 5s and In 5p. A shell may have gaps between its marks, so its centre is a mean and needn't be a level. Weight in a distant band can pull a mark far out, and the centre too.", "Densities of states are of both spins, and are converged to about 5%, except beside narrow peaks and in dips. Those at the Fermi level are averaged over about 0.1 eV, so beside a steep edge they take in its tail.", "The rest of the states lies in shells that aren't named, such as most elements' outer s, or in no orbital, as between the atoms. Most metals' empty p shells aren't projected on, so their neighbours' counts and shares take in part of that weight.", "These states are calculated without spin–orbit coupling, which would split In 5p."], "structure": {"cell": {"a": 6.289}, "sites": [["Mg", "4a", 0, 0, 0], ["Ni", "4c", 0.25, 0.25, 0.25], ["Pd", "4d", 0.75, 0.75, 0.75], ["In", "4b", 0.5, 0.5, 0.5]], "relaxed_in": "r²SCAN", "starting_structure": "a calculated one from the Open Quantum Materials Database"}, "values": {"filled_shells": {"Ni 3d": {"electrons_per_atom": 9.0, "centre_eV": -1.47, "lower_mark_eV": -2.5, "upper_mark_eV": -0.8}, "Pd 4d": {"electrons_per_atom": 9.5, "centre_eV": -3.47, "lower_mark_eV": -4.7, "upper_mark_eV": -2.0}, "In 5s": {"electrons_per_atom": 1.3, "centre_eV": -6.47, "lower_mark_eV": -8.4, "upper_mark_eV": -2.2}, "In 5p": {"electrons_per_atom": 2.8, "centre_eV": -3.31, "lower_mark_eV": -5.9, "upper_mark_eV": -0.7}}, "states_at_the_fermi_level_per_eV_per_atom": 0.47, "mean_states_per_eV_per_atom_in_ranges_from_the_fermi_level": {"−1.5 to 0 eV": 1.23, "−0.3 to 0 eV": 0.55, "0 to 0.3 eV": 0.42, "0 to 1.5 eV": 0.31}, "shares_at_the_fermi_level_percent": {"Ni 3d": 39, "In 5p": 28, "Pd 4d": 13, "In 5s": 4, "the rest": 16}, "states_at_the_fermi_level_per_eV_per_atom_of_its_element": {"Ni 3d": 0.74, "Pd 4d": 0.24, "In 5s": 0.071, "In 5p": 0.52}}, "ground_state": {"method": "r²SCAN", "program": "our DFT code", "energy_above_hull_meV_per_atom": 53, "magnetic_order": "none"}, "notes_on_the_results": {"notes": ["Within 1.5 eV of the Fermi level the density of states, per eV and atom and averaged over about 0.1 eV, is highest (4.77) at −1.35 eV. It stays above half of that from −1.48 to −1.23 eV. Within 1.5 eV of the Fermi level it is lowest (0.22) at the upper end of that range."]}, "run_times": {"this_property": ["Our DFT code, r²SCAN single point with density of states (4 atoms, 10×10×10 k-mesh, 18×18×18 k-mesh for the density of states): 21 s on 4 vCPUs (AMD EPYC)."]}}